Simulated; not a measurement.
{"formula": "Mg2Ge", "space_group": "Fm-3m", "property": "point defect", "of": {"defect": "interstitial H"}, "method": {"name": "r²SCAN supercell at one k-point, searched from several starting structures in PBEsol, corrected for its size, and set against HSE06's band edges", "program": "VASP 6.6.1, with our DFT code for the band edges and the permittivity, and pydefect 0.10.1 for the correction", "known_error": "Hydrogen's levels were 0.07 eV from measured ones on average in eight semiconductors; formation energies were 0.5 eV off for Schottky and Frenkel pairs, nearly all in halides, and a like calculation of neutral oxygen vacancies was 0.8 eV off."}, "notes": ["Charges from +1 to −1 were calculated, in a supercell of 48 atoms whose images lie 11.0 Å apart. There, at one mean-value k-point, away from Γ, VASP relaxed nine defect structures with PBEsol, and then, with r²SCAN, the best at each charge that the defect held. A relaxation stops, often at its first step in the second functional, once it is predicted to gain under 4 meV more in the first or 8 meV in the second, and that gain is counted. One that runs out of steps may have up to 50 meV left. The size correction (after Kumagai and Oba) uses a static permittivity of 19.6.", "Aligned by the mean electrostatic potential, HSE06's valence-band top lies 0.14 eV below r²SCAN's, and its conduction-band bottom 0.05 eV below r²SCAN's, whose gap is 0.42 eV with the supercell's settings. Unless it is said below, a deep level stays put while those edges move, so its depth changes by that edge's shift.", "H₂ is taken as no richer than at 1000 K and 1 bar, and all else is at 0 K.", "Only the nearest neighbours are listed, so longer bonds may be left out."], "caution": "The crystal's structure or ground state is in some doubt; see the notes after the results.", "values": {"host_band_gap_eV": 0.51, "stable_charges": [1, -1], "transition_levels": [{"charges": "+1/-1", "above_valence_band_eV": 0.33, "below_conduction_band_eV": 0.18}], "formation_energy_with_fermi_level_at_valence_band_top_eV": {"+1": 1.46, "-1": 2.12}, "formation_energy_with_fermi_level_in_mid_gap_eV": 1.72, "growth_for_these_energies": {"favours_the_defect": "most", "chemical_potentials_from_elements_at_0_K_eV": {"H": -0.71}, "in_equilibrium_with": ["H₂ gas at 1000 K and 1 bar"]}}, "structure": {"cell": {"a": 6.367}, "sites": [["Mg", "8c", 0.25, 0.25, 0.25], ["Ge", "4a", 0, 0, 0]], "relaxed_in": "r²SCAN", "starting_structure": "a measured one from the Crystallography Open Database"}, "ground_state": {"method": "r²SCAN", "program": "our DFT code", "energy_above_hull_meV_per_atom": 0, "magnetic_order": "none"}, "notes_on_the_results": {"notes": ["The level (+1/−1) takes more than one electron at once (negative U), and there the charge 0 lies 0.17 eV higher by a hydrogen-like estimate.", "At a charge of +1, it has 1 Ge at 1.64 Å. At a charge of −1, it has 8 Mg at 2.63 to 2.71 Å and 2 Ge at 3.21 Å.", "The remaining notes are on the crystal's structure and ground state.", "In r²SCAN, a gap as narrow as this crystal's is often half the real one, or less."]}, "run_times": {"this_property": ["Our DFT code, r²SCAN single point (3 atoms, 5×5×5 k-mesh): 3 s on 4 vCPUs (Intel Xeon).", "Our DFT code, HSE06 single point with band energies (3 atoms, 6×6×6 k-mesh, bands at 1 k-point): 9 s on 16 vCPUs (Intel Xeon).", "Our DFT code, r²SCAN single point with band energies (3 atoms, 7×7×7 k-mesh, bands at 4 k-points): 4 s on 4 vCPUs (Intel Xeon).", "Our DFT code, r²SCAN DFPT Γ-point phonons, permittivity and Born charges with their ground state (3 atoms, 6×6×6 k-mesh, 9×9×9 k-mesh for the density and further k-points of its own for the field's response): 27 s on 4 vCPUs (Intel Xeon).", "pydefect, finite-size charge corrections, 9 runs: 2 s each on 4 vCPUs (AMD EPYC), summing to 18 s.", "Its runs, timed or not, include those on the perfect crystal, and any on an element, but not those behind its hull of competing phases."]}}